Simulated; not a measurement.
{"formula": "YTi2Ga2", "space_group": "I4/mmm", "property": "electric field gradients and quadrupole couplings", "method": {"name": "r²SCAN", "program": "dft", "known_error": "In our tests on 74 crystals, none a known magnet or with a U, 83 quadrupole couplings lay typically 10% from the measured ones, but small ones can be far off, and in four salts with nearly degenerate d orbitals Fe's Mössbauer splittings were mostly 1.6 to 3 times too large."}, "notes": ["The gradients are for atoms at rest. Vzz is the tensor's principal value of largest size. A coupling is the size of eQVzz/h, for the isotope's tabulated quadrupole moment Q (Stone, IAEA, INDC(NDS)-0833, 2021).", "The gradients are those of the magnetic state, whose order, uneven filling of the orbitals or slight distortion can give a site a gradient or an asymmetry that the structure's symmetry forbids. Where it makes a site's atoms differ, the largest is given. An NQR line leaves out the hyperfine field of that order, which would split it.", "The remaining notes are on the crystal's structure and ground state.", "r²SCAN can give a metal moments that are too large, or that the real one lacks, and can choose the wrong order."], "caution": "Some of these results are doubtful; see the notes after them.", "structure": {"cell": {"a": 4.035, "c": 12.081}, "sites": [["Y", "2a", 0, 0, 0], ["Ti", "4d", 0, 0.5, 0.25], ["Ga", "4e", 0, 0, 0.3976]], "relaxed_in": "r²SCAN", "starting_structure": "a calculated one from the Alexandria database"}, "values": {"sites": {"Y": {"Vzz_1e21_V_per_m2": -2.44, "asymmetry": 0.0}, "Ti": {"Vzz_1e21_V_per_m2": -1.45, "asymmetry": 0.0, "isotope": "49Ti", "quadrupole_coupling_size_MHz": 8.69, "highest_NQR_line_MHz": 1.86}, "Ga": {"Vzz_1e21_V_per_m2": -1.76, "asymmetry": 0.0, "Vzz_axis": "along c (towards a neighbouring Ga)", "isotope": "69Ga", "quadrupole_coupling_size_MHz": 7.27, "highest_NQR_line_MHz": 3.64}}}, "ground_state": {"method": "r²SCAN", "program": "dft", "energy_above_hull_meV_per_atom": 63, "magnetic_order": "antiferromagnetic", "kind_of_order_is_decided_in_this_method": false}, "notes_on_the_results": {"notes": ["By Löwdin's projections, Ga's p orbital along the axis of Vzz holds 0.90 electrons, and the two across it 0.92 each on average. These counts move charge from anions to cations, so they compare only between sites with like neighbours, and to about 0.03 electron. In our tests an imbalance of under 0.2 electron followed the gradient poorly.", "At Y and Ti, a coarser mesh of k-points may change the gradient by up to a quarter, or by 0.04 × 10²¹ V/m² where it is small.", "The remaining notes are on the crystal's structure and ground state.", "The magnetic order is undecided, since the lowest states are too close to rank with confidence."]}, "run_times": {"this_property": ["r²SCAN single point with electric field gradients, 2 runs (10 atoms, spin-polarised): 15 s (968 k-points) and 30 s (2,000 k-points) on 16 vCPUs (AMD EPYC).", "r²SCAN single point (10 atoms, 432 k-points, spin-polarised): 37 s on 4 vCPUs (AMD EPYC).", "Together these used 14 vCPU-minutes."]}}